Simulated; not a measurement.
{"formula": "K3SnF7", "space_group": "Cm", "property": "orbital make-up of the electronic states", "method": {"name": "r²SCAN, with Löwdin's projections of the states", "program": "our DFT code", "known_error": "In our tests on 61 crystals, our DFT code and VASP agreed within 0.05 eV on a centre and 1 point on a share nine times in ten, but another choice of orbitals often changes a share by 10 to 60% of itself, and typically moves a centre by 0.1 eV, or by 0.3 for an early metal's d and 0.7 for a metal's p."}, "notes": ["Our DFT code projects the states on free atoms' orbitals, made orthogonal by Löwdin's method, and our own script averages over energy, so counts and shares are approximate.", "A shell's centre is the mean energy of the middle 80% of its filled states, over all its element's atoms, and its marks are the means around their 10% and 90% points. Its count includes its share of the bonds, so a formally empty shell has one too.", "What a shell has below the lowest energy that is counted, as in the 2s bands of N, O and F, is left out, so its count can be short.", "Energies are from the valence-band top, and states are counted down to −12 eV, or −17 for K 3p and Sn 5s. A shell may have gaps between its marks, so its centre is a mean and needn't be a level. Weight in a distant band can pull a mark far out, and the centre too.", "The shares of the highest filled and the lowest empty state are means over any states that are degenerate with them. Those within 0.3 eV can differ, since a flatter band nearby can outweigh that state.", "These states are calculated without spin–orbit coupling, which would split Sn 5p.", "The remaining notes are on the crystal's structure and ground state.", "The gap of a halide in r²SCAN is typically 25 to 35% too narrow, by our tests."], "caution": "Some of these results are doubtful; see the notes after them.", "structure": {"cell": {"a": 8.613, "b": 8.335, "c": 6.543, "beta": 127.16}, "sites": [["K", "2a", 0, 0, 0], ["K", "4b", -0.0008, 0.2644, 0.4373], ["Sn", "2a", 0.4576, 0, 0.8881], ["F", "2a", 0.1892, 0, 0.5147], ["F", "2a", 0.3042, 0, 0.0237], ["F", "2a", 0.623, 0, 0.7691], ["F", "4b", 0.147, 0.3503, 0.1877], ["F", "4b", 0.3884, 0.2312, 0.7496]], "relaxed_in": "r²SCAN", "starting_structure": "a calculated one from the Alexandria database"}, "values": {"filled_shells": {"K 3p": {"electrons_per_atom": 6.0, "centre_eV": -10.1, "lower_mark_eV": -10.3, "upper_mark_eV": -9.9}, "Sn 5s": {"electrons_per_atom": 0.6, "centre_eV": -5.8, "lower_mark_eV": -5.9, "upper_mark_eV": -5.7}, "Sn 5p": {"electrons_per_atom": 0.7, "centre_eV": -3.52, "lower_mark_eV": -3.9, "upper_mark_eV": -2.9}, "F 2p": {"electrons_per_atom": 5.7, "centre_eV": -1.83, "lower_mark_eV": -3.7, "upper_mark_eV": -0.6}}, "shares_within_0.3_eV_of_the_valence_band_top_percent": {"F 2p": 99, "the rest": 1}, "shares_within_0.3_eV_of_the_conduction_band_bottom_percent": {"Sn 5s": 27, "F 2p": 17, "the rest": 55}, "shares_of_the_highest_filled_state_percent": {"F 2p": 99}, "shares_of_the_lowest_empty_state_percent": {"Sn 5s": 24, "F 2p": 15, "the rest": 61}}, "ground_state": {"method": "r²SCAN", "program": "our DFT code", "energy_above_hull_meV_per_atom": 33, "magnetic_order": "none"}, "notes_on_the_results": {"notes": ["The highest energy at which K 3p holds most of the states is −9.88 eV, and the next band begins 3.95 eV above that.", "The rest of the states lies in shells that aren't named, such as most elements' outer s, or in no orbital, as between the atoms. At the conduction-band bottom it is so large that the named shells are a poor description. Most metals' empty p shells aren't projected on, so their neighbours' counts and shares take in part of that weight."]}, "run_times": {"this_property": ["Our DFT code, r²SCAN single point with density of states (11 atoms, 5×5×5 k-mesh, 11×11×11 k-mesh for the density of states): 48 s on 16 vCPUs (Intel Xeon)."]}}